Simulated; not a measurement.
{"formula": "KClO3", "space_group": "R3m", "property": "lattice thermal conductivity", "of": {"temperature_K": 600}, "method": {"name": "the phonons' Boltzmann equation with three-phonon, four-phonon and isotope scattering, and wave-like tunnelling between branches, on forces from r²SCAN", "program": "The DFT code, phono3py 4.13 and FourPhonon 1.3, with our own scripts for the force constants", "known_error": "In our tests near 300 K, some in PBEsol, crystals that were too anharmonic for this method or had imaginary modes came out at 0.3 to 4 times the measured value."}, "notes": ["The crystal is taken as perfectly ordered, and any mixing of its elements on one kind of site, as in a solid solution, would usually lower the conductivity, and greatly if their masses differ widely.", "Wavevectors q are in the reciprocal axes of the conventional cell.", "The remaining notes are on the crystal's structure and ground state.", "A real form can lie above another if it is made at high pressure or temperature. DFT can also misrank two forms, as r²SCAN puts rutile above anatase, and hcp Co above bcc.", "The gap in r²SCAN is typically 20 to 30% too narrow, by our tests."], "caution": "Some of these results are doubtful; see the notes after them.", "values": {"conductivity_W_per_m_K": null}, "structure": {"cell": {"a": 5.74, "c": 8.521}, "sites": [["K", "3a", 0, 0, 0], ["Cl", "3a", 0, 0, 0.4857], ["O", "9b", 0.1392, 0.8608, 0.4189]], "relaxed_in": "r²SCAN", "starting_structure": "a calculated one from the Materials Project"}, "ground_state": {"method": "r²SCAN", "program": "dft", "energy_above_hull_meV_per_atom": 112, "magnetic_order": "none"}, "notes_on_the_results": {"notes": ["The conductivity isn't settled, since the calculation gives its phonons a mean width of 49.2% of their frequencies, counting none as over 100%, which is too wide for the method, whose limit is 8%. That width may be the method's error, since the crystal has stiff bonds, with phonons up to 1024 cm⁻¹, and where such bonds swing, as in a molecular ion, this method can overstate four-phonon scattering. Without four-phonon scattering, whose calculated rates are unsure once they are so high, the mean width would be 6.5%. The fitted force constants give no imaginary phonon.", "The solution itself came to 0.78 W/(m K), as a mean over directions. That and the figures below may be far off, and count as no values. In our tests, crystals that were too anharmonic mostly came out at 0.4 to 0.9 times their measured conductivities, but CuI at 4 times. The force constants were fitted to the forces in 166 randomly displaced supercells, with Born charges found by perturbation theory with r²SCAN.", "By direction, the solution came to 0.95 W/(m K) in the plane of a and b, and 0.45 along c.", "The heat capacity is 2.31 MJ/(m³ K). In displacements as large as classical thermal motion's, the cubic forces are 22% of the harmonic ones. The strongest bonds set that figure, which says little of a loosely held atom. Over all the modes, most of which carry little heat, the phonons' widths are on average 49.2% of their frequencies, and would be 6.5% without four-phonon scattering. Four-phonon collisions make 46% of the scattering of those that carry the heat.", "Half of the heat is carried by phonons below 43 cm⁻¹, and nine tenths below 95, in a spectrum that reaches 1024 and whose widest gap runs from 617 to 928. Half is carried by free paths of over 1.7 nm, in modes that hold 0.89% of the heat capacity. Half is carried by phonons that are faster than 2.4 km/s, and half by those that live longer than 0.68 ps. These medians follow whichever modes still carry the heat, so more scattering can raise them. Those figures are of the mean over directions. In the worst one, half of the heat is carried by modes that hold 0.25% of the heat capacity, and the carriers' velocities have a median component that way of 2.0 km/s, and their lifetimes a median of 1.1 ps. In the best, those are 0.70%, 1.8 km/s and 0.50 ps.", "By frequency, in steps of 20 cm⁻¹ from zero, the shares of the heat are 17, 30, 22, 16, 6, 2, 2 and 1%, with 4% above 160. By branch, counted from the lowest at each wavevector, the first 6 carry 30, 27, 33, 1, 1 and 1%, and the other 9 together 6%.", "These are the 8 modes with the largest shares of the heat on this mesh of 2,541 wavevectors, each with its number of equivalent wavevectors, its frequency, speed and lifetime, and their joint share: branch 3 at q = (0, 0, 1/7), ×2, 18 cm⁻¹, 3.2 km/s, 12 ps, 4.8%; branch 3 at q = (1/11, 0, 0), ×6, 24 cm⁻¹, 3.9 km/s, 2.0 ps, 3.6%; branch 2 at q = (1/11, 0, 0), ×6, 14 cm⁻¹, 2.5 km/s, 5.1 ps, 3.6%; branch 3 at q = (1/11, 0, 1/7), ×6, 34 cm⁻¹, 3.9 km/s, 2.3 ps, 3.5%; branch 3 at q = (0, 1/11, 1/7), ×6, 35 cm⁻¹, 4.1 km/s, 1.1 ps, 1.9%; branch 1 at q = (1/11, 0, 0), ×6, 13 cm⁻¹, 2.4 km/s, 2.7 ps, 1.8%; branch 3 at q = (1/11, 1/11, 1/7), ×12, 48 cm⁻¹, 3.9 km/s, 0.73 ps, 1.8%; branch 1 at q = (0, 1/11, 1/7), ×6, 14 cm⁻¹, 1.7 km/s, 6.2 ps, 1.7%. The modes nearest Γ also stand for the longer waves that the mesh misses, so their shares, and those of the lowest frequencies, depend on the mesh. The four-phonon rates are sampled at random, so the lifetime and share of a mode that is scattered mostly that way can be far off.", "It would be 49% higher without four-phonon scattering, the same with one isotope of each element, and the same by relaxation times. Tunnelling between modes gives 76% of it, or 0.59 W/(m K), which is left out of the shares of the heat above. Our own correction for the longest sound waves, which phono3py's mesh samples poorly, gives 3% of the conductivity. In grains of 100 nm, whose walls scatter every phonon, it is 0.77 W/(m K), or 99% as much. That includes 0.59 W/(m K) of tunnelling, which was calculated again with the walls' scattering added to the modes' widths. Of the heat in those grains, tunnelling aside, half is carried below 44 cm⁻¹ and nine tenths below 99, and the lowest three branches carry 90%. With tunnelling, the conductivity within such a grain is 0.94 W/(m K) along a, 0.94 along b and 0.43 along c. Tunnelling isn't calculated again for the mean values without four-phonon scattering and with one isotope of each element, but is held at 0.59 W/(m K).", "By the fitted force constants, the lowest optical mode at Γ is 105 cm⁻¹, moving the atoms mostly along c, with 68% of its kinetic energy on K, 18% on O and 14% on Cl; and the lowest mode of the waves that double the cell, at q = (0, 1/2, 1), is 57 cm⁻¹, moving the atoms mostly perpendicular to c, with 66% of its kinetic energy on O, 21% on K and 13% on Cl. A mode can be low because its atoms are heavy, so these shares needn't show which atom is held most loosely.", "At 600 K its phonons are strongly damped. Heat then also shifts their frequencies, which is left out, and can change the value by a third or more. The widths and the four-phonon share may be too high, and the conductivity too low, since the crystal has stiff bonds, with phonons up to 1024 cm⁻¹, and where such bonds swing, as in a molecular ion, this method can overstate four-phonon scattering.", "A separate calculation of its harmonic spectrum, by frozen waves, found no imaginary mode at its own wavevectors.", "The remaining notes are on the crystal's structure and ground state.", "Another structure of this formula, a measured one (COD 2106873) in space group P2_1/m, lies 7 meV per atom below the crystal."]}, "run_times": {"this_property": ["Drawing of randomly displaced supercells: 1 s on 4 vCPUs (Intel Xeon).", "r²SCAN single point, 170 runs: from 5 s (20 atoms, 9 k-points) to 21 s (30 atoms, 12 k-points) on 4 vCPUs (Intel Xeon), summing to 32 min.", "r²SCAN DFPT permittivity and Born charges with their ground state (5 atoms, 112 k-points, further k-points of its own for the field's response): 8 s on 4 vCPUs (Intel Xeon 6975P-C).", "phono3py and FourPhonon, phonon Boltzmann transport with three-phonon scattering and randomly sampled four-phonon processes, after a fit of force constants to given forces (5 atoms, 2,541 three-phonon q-points): 2.0 min on 16 vCPUs (AMD EPYC).", "Together these used 2.7 vCPU-hours."]}}